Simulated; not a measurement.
{"formula": "Sn4SbTeSe2", "space_group": "P2/m", "property": "optical response and colour of a metal", "method": {"name": "r²SCAN+rVV10", "program": "dft", "known_error": "In our tests on 21 metals, its reflectance near 633 nm missed the measured one by 4 percentage points in the median, but by 19 to 28 in copper, TiN and AuAl₂, and in an earlier test by 38 in VN."}, "notes": ["The spectrum is that of independent particles, without local fields or spin–orbit coupling. The free electrons' damping isn't calculated, but taken as 0.1 eV. The transitions between bands are smeared by 0.1 eV, and their lifetimes, which would smooth peaks and dips, are left out.", "A reflectance is a flat surface's at normal incidence, and the colour is that of its mirror reflection in daylight. They and ε are means over polarisations. The film is free-standing and has that mean ε, and the sunlight is AM1.5G. The sphere is far smaller than the wavelength, and a value for a range is a mean over photon energy.", "The lowest plasmon is taken as the first energy at which ε₁ rises through zero with an ε₂ under 2, or under 5 if that zero is sharp. The strongest peak of energy loss can lie far higher. Over 8 eV ε₁ often grazes zero, so the plasmon can be many eV wide, and another zero could have counted. Its energy hasn't been tested against measurement."], "structure": {"cell": {"a": 7.404, "b": 4.307, "c": 7.491, "beta": 109.57}, "sites": [["Sn", "2m", 0.2626, 0, 0.7595], ["Sn", "2n", 0.2561, 0.5, 0.2458], ["Sb", "1a", 0, 0, 0], ["Te", "1f", 0, 0.5, 0.5], ["Se", "1e", 0.5, 0.5, 0], ["Se", "1g", 0.5, 0, 0.5]], "relaxed_in": "r²SCAN+rVV10", "starting_structure": "a calculated one from the Alexandria database"}, "values": {"unscreened_plasma_energy_of_free_electrons_eV": 4.2, "least_unscreened_plasma_energy_over_polarisations_eV": 4.06, "polarisation_of_plasmon_and_onset": "none, as they are those of the mean ε", "lowest_plasmon_eV": 15.18, "interband_onset_eV": null, "reflectance_percent": {"450 nm": 70, "550 nm": 70, "633 nm": 70, "650 nm": 70}, "permittivity_at_633_nm": {"ε1": -12, "ε2": 39}, "interband_ε2": {"0.5 eV": 27, "0.75 eV": 7.5, "1 eV": 11, "1.25 eV": 35, "1.5 eV": 70, "2 eV": 38, "3 eV": 16, "5 eV": 3.2}, "plasmonic_quality_−ε1/ε2_at_633_nm": 0.32, "colour_CIELAB": {"L*": 87, "a*": 1, "b*": 0, "C*": 1}, "sunlight_absorbed_by_an_opaque_piece_percent": 34, "daylight_through_a_10_nm_film_percent": 11, "width_of_hyperbolic_range_eV": 0.0, "absorption_of_a_small_sphere_in_water_um2_per_um3": {"400 to 700 nm": 8.7, "700 to 1350 nm": 1.7}, "mean_interband_ε2_from_800_to_2500_nm": 26}, "ground_state": {"method": "r²SCAN+rVV10", "program": "dft", "energy_above_hull_meV_per_atom": 62, "magnetic_order": "none"}, "notes_on_the_results": {"notes": ["The free electrons' plasma energy is 4.20 eV (4.3 along b, 4.2 at 37° from c and 4.1 at 18° from a). The mean ε₁ first rises through zero at 0.77 eV, but with an ε₂ of 11 that is too damped to count as a plasmon. The lowest zero that is sharp, or has little loss, is the plasmon at 15.18 eV.", "Up to 8 eV, the mean ε₂ of the transitions between bands has local peaks of 72 at 1.6 eV and 4.7 at 6.9 eV. It is already over 1 at 0.3 eV, the lowest energy that is looked at, so no onset is given. A clear window, in which it stays under 1 just above the plasmon, is looked for only where the plasmon lies under 5 eV.", "At 633 nm, depending on the polarisation, the reflectance runs from 69 to 71%, a contrast of 3 points by the unrounded values.", "Between 0.5 and 5 eV, a small sphere of it in water absorbs with its most prominent peak at 0.77 eV, where its cross-section for each volume is 6.6 μm² per μm³ and ε is −3.7 + 9.2i for the polarisation that absorbs most. By 5 eV that cross-section has risen further, to 164. The sphere's plasmon needs ε₁ near −3.5 and a small ε₂.", "From 6.40 eV to 6.53 eV, ε₁ is negative for one polarisation and positive for another, and that is the widest of several such stretches. But to count as hyperbolic it has to be larger in size than ε₂ in both, and no such range is 0.05 eV wide. Within that stretch it comes nearest at 6.48 eV, where ε is −0.87 + 3.6i at 5° from c and 0.25 + 4.6i nearly perpendicular to the bc plane."]}, "run_times": {"this_property": ["r²SCAN+rVV10 single point with independent-particle optics (8 atoms, 250 k-points, 122 bands, k·p interpolation between the k-points): 49 s on 16 vCPUs (AMD EPYC)."]}}